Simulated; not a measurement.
{"formula": "Rb4Hf3S14", "space_group": "C2/c", "property": "band gap", "method": {"name": "HSE06, without phonons or spin–orbit coupling, but for the values that name the coupling", "program": "dft", "known_error": "In our tests on 150 semiconductors to which it gave 1 to 4 eV, HSE06 missed the measured gap by 0.3 eV on average, and was up to about 1 eV too narrow in ionic ones."}, "notes": ["The change that spin–orbit coupling makes to the gap is from HSE06 made self-consistent with it.", "Coordinates of k are in the reciprocal axes of the conventional cell."], "values": {"band_gap_eV": 2.85, "gap_type": "indirect, but nearly direct", "valence_top_at": "Γ", "conduction_bottom_at": "zone-boundary point k = (0.5, 0.5, −0.5)", "least_direct_gap_eV": 2.87, "least_direct_gap_at": "Γ", "band_gap_with_spin_orbit_eV": 2.85, "least_direct_gap_with_spin_orbit_eV": 2.87}, "structure": {"cell": {"a": 21.517, "b": 8.192, "c": 13.322, "beta": 111.12}, "sites": [["Rb", "8f", 0.0638, 0.2417, 0.1458], ["Rb", "8f", 0.2051, 0.3196, 0.6106], ["Hf", "4e", 0, 0.7381, 0.25], ["Hf", "8f", 0.1681, 0.2494, 0.9119], ["S", "8f", 0.0428, 0.344, 0.6017], ["S", "8f", 0.0675, 0.0759, 0.9183], ["S", "8f", 0.0847, 0.4886, 0.8689], ["S", "8f", 0.098, 0.1591, 0.7035], ["S", "8f", 0.1436, 0.0584, 0.3935], ["S", "8f", 0.1702, 0.4759, 0.3313], ["S", "8f", 0.219, 0.2861, 0.1054]], "relaxed_in": "r²SCAN+rVV10", "starting_structure": "a measured one from the Crystallography Open Database"}, "ground_state": {"method": "r²SCAN+rVV10", "program": "dft", "energy_above_hull_meV_per_atom": 0, "band_gap_eV": 2.17, "band_gap_with_spin_orbit_eV": 2.17, "magnetic_order": "none"}, "run_times": {"this_property": ["HSE06 single point with band energies, 2 runs (42 atoms): 51 s (6 k-points, bands at 1 k-point) and 67 s (9 k-points, bands at 5 k-points) on 32 vCPUs (AMD EPYC).", "HSE06+SOC single point with band energies (42 atoms, 6 k-points, bands at 1 k-point): 6.6 min on 32 vCPUs (AMD EPYC).", "Together these used 4.6 vCPU-hours."]}}